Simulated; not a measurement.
{"formula": "V3Co3Ga2", "space_group": "R3m", "property": "electric field gradients and quadrupole couplings", "method": {"name": "r²SCAN", "program": "dft", "known_error": "In our tests on 74 crystals, none a known magnet or with a U, 83 quadrupole couplings lay typically 10% from the measured ones, but small ones can be far off, and in four salts with nearly degenerate d orbitals Fe's Mössbauer splittings were mostly 1.6 to 3 times too large."}, "notes": ["The gradients are for atoms at rest. Vzz is the tensor's principal value of largest size. A coupling is the size of eQVzz/h, for the isotope's tabulated quadrupole moment Q (Stone, IAEA, INDC(NDS)-0833, 2021). A site's number counts its element's sites in the structure's order.", "The gradients are those of the magnetic state, whose order, uneven filling of the orbitals or slight distortion can give a site a gradient or an asymmetry that the structure's symmetry forbids. Where it makes a site's atoms differ, the largest is given. An NQR line leaves out the hyperfine field of that order, which would split it.", "The remaining notes are on the crystal's structure and ground state.", "r²SCAN puts the magnetic metals Cr, Fe and Co too low in energy beside many of their compounds, so one that has been made can seem unstable, most of all where that element is among its competing phases.", "r²SCAN can give a metal moments that are too large, or that the real one lacks, and can choose the wrong order.", "r²SCAN's large moments on V made several metals' volumes over 5% too large in our tests."], "values": {"sites": {"V1": {"Vzz_1e21_V_per_m2": -2.95, "asymmetry": 0.0, "isotope": "51V", "quadrupole_coupling_size_MHz": 3.72, "highest_NQR_line_MHz": 0.796}, "V2": {"Vzz_1e21_V_per_m2": -3.19, "asymmetry": 0.0, "isotope": "51V", "quadrupole_coupling_size_MHz": 4.01, "highest_NQR_line_MHz": 0.86}, "V3": {"Vzz_1e21_V_per_m2": 0.29, "asymmetry": 0.0, "isotope": "51V", "quadrupole_coupling_size_MHz": 0.366, "highest_NQR_line_MHz": 0.078}, "Co1": {"Vzz_1e21_V_per_m2": -0.5, "asymmetry": 0.0, "isotope": "59Co", "quadrupole_coupling_size_MHz": 5.05, "highest_NQR_line_MHz": 1.08}, "Co2": {"Vzz_1e21_V_per_m2": 0.63, "asymmetry": 0.0, "isotope": "59Co", "quadrupole_coupling_size_MHz": 6.44, "highest_NQR_line_MHz": 1.38}, "Co3": {"Vzz_1e21_V_per_m2": 0.02}, "Ga1": {"Vzz_1e21_V_per_m2": -1.4, "asymmetry": 0.0, "Vzz_axis": "along c (along its bonds to Co and V)", "isotope": "69Ga", "quadrupole_coupling_size_MHz": 5.78, "highest_NQR_line_MHz": 2.89}, "Ga2": {"Vzz_1e21_V_per_m2": 0.77, "asymmetry": 0.0, "Vzz_axis": "along c (towards a neighbouring Co)", "isotope": "69Ga", "quadrupole_coupling_size_MHz": 3.2, "highest_NQR_line_MHz": 1.6}}}, "structure": {"cell": {"a": 4.107, "c": 20.147}, "sites": [["V", "3a", 0, 0, 0], ["V", "3a", 0, 0, 0.1262], ["V", "3a", 0, 0, 0.5035], ["Co", "3a", 0, 0, 0.3772], ["Co", "3a", 0, 0, 0.6245], ["Co", "3a", 0, 0, 0.8711], ["Ga", "3a", 0, 0, 0.2538], ["Ga", "3a", 0, 0, 0.7453]], "relaxed_in": "r²SCAN", "starting_structure": "a calculated one from the Alexandria database"}, "ground_state": {"method": "r²SCAN", "program": "dft", "energy_above_hull_meV_per_atom": 67, "magnetic_order": "antiferromagnetic"}, "notes_on_the_results": {"notes": ["By Löwdin's projections, Ga1's p orbital along the axis of Vzz holds 0.99 electrons, and the two across it 0.99 each on average; Ga2's p orbital along the axis of Vzz holds 0.97 electrons, and the two across it 0.97 each on average. These counts move charge from anions to cations, so they compare only between sites with like neighbours, and to about 0.03 electron. In our tests an imbalance of under 0.2 electron followed the gradient poorly.", "At V1, V2, V3, Co1, Co2 and Co3, a coarser mesh of k-points may change the gradient by up to a quarter, or by 0.04 × 10²¹ V/m² where it is small.", "At Co3 the asymmetry comes out as 0.00, and 59Co's coupling and highest NQR line as 0.185 and 0.04 MHz. Only Vzz is given as a value, and it shows only that the gradient is near zero, since in a metal so small a one may be mostly the k-mesh's noise."]}, "run_times": {"this_property": ["r²SCAN single point with electric field gradients, 2 runs (16 atoms, spin-polarised): 70 s (432 k-points) and 1.8 min (1,024 k-points) on 16 vCPUs (AMD EPYC).", "r²SCAN single point (16 atoms, 432 k-points, spin-polarised): 56 s on 16 vCPUs (AMD EPYC).", "Together these used 62 vCPU-minutes."]}}